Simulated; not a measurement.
{"formula": "WO3", "space_group": "P2_1/c", "property": "the band gap in LAK, TASK, mTASK or HLE17, semilocal stand-ins for a hybrid", "method": {"name": "a meta-GGA made for gaps, starting from the crystal as relaxed in r²SCAN", "program": "VASP 6.6.1", "settings": {"functional": "LAK"}, "run_in": "LAK", "in_general": "Each meta-GGA is self-consistent on the ground state's structure and magnetic order, without spin–orbit coupling. Against measured gaps, our mean signed errors for s–p semiconductors and for insulators over 4.5 eV were: TASK +0.1 and −0.5 eV, mTASK +0.4 and +0.5, LAK −0.2 and −2.4, HLE17 −0.3 and −1.7, and r²SCAN −0.6 and −2.5. All were low for oxides with empty d shells, and TASK averaged −0.7 in oxides and fluorides. VASP gives the levels, and our own scripts find the band edges. Any check in GPAW calls Libxc through a wrapper of our own for LAK and HLE17, and makes some of its PAW files afresh."}, "values": {"band_gap_in_LAK_in_eV": 2.25, "excess_of_the_least_direct_gap_over_the_band_gap_in_LAK_in_eV": 0}, "structure": {"cell": {"a": 7.341, "b": 7.554, "c": 10.603, "beta": 133.12}, "sites": [["W", "4e", 0.0331, 0.0301, 0.2807], ["W", "4e", 0.4688, 0.5255, 0.7168], ["O", "4e", 0.0229, 0.2406, 0.7353], ["O", "4e", 0.2134, 0.0106, 0.9951], ["O", "4e", 0.2238, 0.0355, 0.5055], ["O", "4e", 0.2787, 0.5339, 0.2787], ["O", "4e", 0.2801, 0.5336, 0.7807], ["O", "4e", 0.5026, 0.7405, 0.2206]], "relaxed_in": "r²SCAN", "starting_structure": "a measured one from the Crystallography Open Database"}, "notes_on_the_results": {"notes": ["Band gap in LAK, by VASP, on the structure that r²SCAN gave: 2.25 eV, direct, at Γ.", "Band gap in r²SCAN itself, by our DFT code in the ground state: 2.04 eV, direct, at Γ."]}, "run_times": {"this_calculation": ["VASP, LAK ground state and band-edge search (32 atoms, 3×3×3 k-mesh): 20 min on 16 vCPUs (Intel Xeon)."]}}